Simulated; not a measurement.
{"formula": "KBi2CuS4", "space_group": "Cmc2_1", "property": "point defect", "of": {"defect": "S vacancy", "site": ["S", "4a", 0, 0.4289, 0.0065]}, "method": {"name": "HSE06 supercell at one k-point, with the atoms held where r²SCAN left them after a search in PBEsol, and corrected for its size", "program": "VASP 6.6.1, with our DFT code for the band gap and the permittivities, and pydefect 0.10.1 for the correction", "known_error": "Seven anion vacancies' levels were 0.5 eV from measured ones on average."}, "notes": ["The remaining notes are on the crystal's structure and ground state.", "The ground state's two gaps alone don't show whether spin–orbit coupling has inverted the bands.", "r²SCAN puts Cu's and Ag's filled d levels too high, so such a compound's gap is typically 0.6 to 1.1 eV too narrow, and can close.", "With spin–orbit coupling a gap in r²SCAN is usually too narrow, unless the bands are inverted, so it needn't be nearer the real one than the gap without."], "caution": "Some of these results are doubtful; see the notes after them.", "values": {"host_band_gap_eV": 1.5, "stable_charges": [2, 0], "further_charges_may_be_stable": true, "transition_levels": [{"charges": "+2/0", "above_valence_band_eV": 1.07, "below_conduction_band_eV": 0.43}]}, "structure": {"cell": {"a": 4.022, "b": 13.821, "c": 14.33}, "sites": [["K", "4a", 0, 0.1112, 0], ["Bi", "4a", 0, 0.3493, 0.2098], ["Bi", "4a", 0, 0.3817, 0.827], ["Cu", "4a", 0, 0.1486, 0.5262], ["S", "4a", 0, 0.0158, 0.78], ["S", "4a", 0, 0.2546, 0.373], ["S", "4a", 0, 0.2671, 0.6431], ["S", "4a", 0, 0.4289, 0.0065]], "relaxed_in": "r²SCAN", "starting_structure": "a measured one from the Crystallography Open Database"}, "ground_state": {"method": "r²SCAN", "program": "our DFT code", "energy_above_hull_meV_per_atom": 1, "magnetic_order": "none"}, "notes_on_the_results": {"notes": ["Charges from +2 to −2 were calculated, in a supercell of 80 atoms whose images lie 12.2 Å apart. There, at one mean-value k-point, away from Γ, VASP relaxed 15 defect structures with PBEsol, and then, with r²SCAN, the best at each charge that the defect held. A relaxation stops, often at its first step in the second functional, once it is predicted to gain under 4 meV more in the first or 8 meV in the second, and that gain is counted. One that runs out of steps may have up to 50 meV left. The size correction (after Kumagai and Oba) uses a static permittivity of 30 to over 200 by axis. Of three sites it is on the one that is lowest at a charge of +2, by 0.20 and 0.28 eV in PBEsol. Its other charges were started only there, and on another site its levels may differ. Of the four sites that S has, only three were calculated.", "VASP then ran HSE06 on six of the defect's structures and on the perfect cell, with the atoms held. Those are the states that were stable in r²SCAN or might become so, and the hybrid hasn't tested any other charge. The valence-band top is the perfect cell's highest level, moved by r²SCAN's step from its k-point to the true top, and the gap of 1.5 eV is HSE06's by our DFT code. These values leave out spin–orbit coupling, which narrows the ground state's gap by 0.58 eV.", "As the Fermi level rises through the gap, the defect's charge seems to go from +2 to 0. (+2/0) lies 1.07 eV above the valence-band top and 0.43 eV below the conduction-band bottom. It takes more than one electron at once, but there the charge +1 lies 0.08 eV higher, so near that a negative U isn't shown. No negative state was found to be stable in the gap (though the crossing (0/−1) lies only 0.05 eV inside the conduction band).", "Counting from the valence-band top, the study from r²SCAN's energies, in the same gap, has (+2/0) at 1.10 eV.", "At a charge of +2, its 2 nearest Cu (at first 2.30 Å away) move about 0.75 Å outwards, and its nearest Bi (at first 2.65 Å away) moves about 0.35 Å outwards. At a charge of 0, its 2 nearest Cu (at first 2.30 Å away) move by 0.2 to 0.5 Å outwards, and its nearest Bi (at first 2.65 Å away) moves about 0.6 Å inwards.", "The study in r²SCAN has these doubts, which the hybrid hasn't tested. A separate search, for the crystal's doping limits, found this defect lower, with a formation energy at the valence-band top of 4.21 eV at a charge of −2 and 5.53 eV at −3, though perhaps on another site. So a stable charge or a level may be missing or wrong here."]}, "run_times": {"this_property": ["Our DFT code, r²SCAN single point (16 atoms, 24 k-points): 19 s on 4 vCPUs (AMD EPYC).", "Our DFT code, HSE06 single point (16 atoms, 40 k-points): 87 s on 32 vCPUs (AMD EPYC).", "Our DFT code, r²SCAN single point with band energies (16 atoms, 54 k-points, bands at 4 k-points): 24 s on 4 vCPUs (AMD EPYC).", "Our DFT code, r²SCAN DFPT Γ-point phonons, permittivity and Born charges with their ground state (16 atoms, 80 k-points, 363-point k-mesh for the density and further k-points of its own for the field's response): 12 s on one H100 GPU.", "Our DFT code, r²SCAN DFPT Γ-point phonons with their ground state (16 atoms, 240 k-points): 2.5 min on 16 vCPUs (AMD EPYC).", "pydefect, finite-size charge corrections, 26 runs: 2 to 5 s each on 4 vCPUs, summing to 86 s.", "Its runs, timed or not, include those on the perfect crystal, and the semilocal search for the defect's structures."]}}